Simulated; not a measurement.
{"formula": "Rh2MnSn", "space_group": "I4/mmm", "property": "relaxed structure and ground state", "method": {"name": "BEEF-vdW", "program": "VASP 6.6.1", "in_general": "The crystal is relaxed with density functional theory in VASP, a plane-wave PAW code, using BEEF-vdW, a nonlocal van der Waals functional that was trained on molecules, solids and surfaces, with spin. DFT starts from a learned potential's guess (PET-MAD or PET-OMat) where that lies near the starting structure, and from the starting structure too where the guess goes far. A few collinear magnetic orders are tried wherever a moment survives, and the relaxation keeps the starting symmetry unless such an order lowers it. All this is at 0 K, for perfectly ordered crystals, without zero-point energy, spin–orbit coupling or a Hubbard U. VASP gives the energies, forces and stresses, and our own optimiser moves the atoms and the cell, with the stress corrected for the finite cutoff."}, "values": {"volume_Å3_per_atom": 15.82, "density_g_per_cm3": 9.96, "formation_energy_eV_per_atom": -0.482, "band_gap_eV": 0.0, "magnetic_order": "antiferromagnetic", "net_spin_moment_μB_per_formula_unit": 0.0, "largest_atomic_spin_moment_μB": 3.9}, "structure": {"cell": {"a": 4.297, "c": 6.854}, "sites": [["Rh", "4d", 0, 0.5, 0.25], ["Mn", "2a", 0, 0, 0], ["Sn", "2b", 0, 0, 0.5]], "relaxed_in": "BEEF-vdW", "starting_structure": "a measured one from the Crystallography Open Database", "before_relaxation": {"space_group": "Fm-3m", "cell": {"a": 6.242}, "sites": [["Rh", "8c", 0.25, 0.25, 0.25], ["Mn", "4a", 0, 0, 0], ["Sn", "4b", 0.5, 0.5, 0.5]]}}, "measured": ["Measured at an unlisted temperature, in space group Fm-3m: a = 6.242 Å (Suits, Solid State Communications 18, 423, 1976; COD 1539535). The relaxed volume is 4.1% larger. The relaxed crystal is less symmetric than the measured one: its cell's shape differs by strains of up to 8.0%."], "notes_on_the_results": {"notes": ["Relaxed Rh₂MnSn: space group I4/mmm, 4 atoms in the primitive cell, 15.82 Å³ per atom, 9.96 g/cm³", "The crystal began in space group Fm-3m with 4 atoms in the primitive cell, and lost some of that symmetry.", "Neighbours: Rh has 4 Mn at 2.75 Å, 4 Sn at 2.75 Å and 4 Rh at 3.04 Å. Mn has 8 Rh at 2.75 Å and 4 Sn at 3.04 Å. Sn has 8 Rh at 2.75 Å and 4 Mn at 3.04 Å.", "Formation energy: −0.482 eV per atom, from fcc Rh (space group Fm-3m), α-Mn (space group I-43m, taken as ferrimagnetic, unlike the real metal) and grey Sn (space group Fd-3m).", "Magnetism: antiferromagnetic, with no net moment. Spins are parallel out to 4.30 Å, and opposed in all of the Mn–Mn pairs at 4.58 Å and in none at 6.08 Å. The spins form alternating (001) layers, 3.4 Å apart. In the usual cubic axes of the undistorted crystal, they are (100) layers. The moments within atomic spheres, whose radii are about 0.4 of each atom's shortest bond and so grow with it, are Mn ±3.90 μB.", "This is the lowest state found from six collinear starts. On the structure relaxed from parallel spins, rougher runs with fewer k-points give the states these energies in meV per Mn, by the share of Mn–Mn pairs that are opposed: parallel, 0; 1/4 at 4.48 Å and half at 6.33 Å, +43; this order (2/3 at 4.48 Å and none at 6.33 Å), +51; 2/3 at 4.48 Å and 1/3 at 6.33 Å, +56. With each relaxed and with the full k-points, this state lies 6.3 meV per Mn below parallel spins. The list leaves out further states, from +62 up.", "This order ends lower than in the list, after a relaxation that strains the crystal by up to 7.9%.", "Band gap (BEEF-vdW): none, so it is a metal. Its electrons could fill whole bands, but these overlap the next by at least 1.15 eV. The density of states at the Fermi level, averaged over about 0.1 eV, is 0.21 per eV per atom."]}, "run_times": {"this_calculation": ["VASP, BEEF-vdW single point, 11 runs (spin-polarised): from 21 s (4 atoms, 7×7×7 k-mesh, light settings) to 4.5 min (8 atoms, 384 k-points) on 16 vCPUs, summing to 20 min.", "VASP, BEEF-vdW single point, 2 runs (16 atoms, 128 k-points, spin-polarised, light settings): 99 s to 4.4 min each on 32 vCPUs.", "The learned potential PET-OMat, finite-difference Hessian to precondition DFT's relaxation, 8 runs: from 9 s to 12 s (both of those: 8 atoms) on 4 vCPUs (AMD EPYC), summing to 89 s.", "VASP, BEEF-vdW relaxation, 8 runs (spin-polarised): from 1.9 min (4 atoms, 7×7×7 k-mesh, 3 steps) to 13 min (8 atoms, 384 k-points, 3 steps) on 16 vCPUs (AMD EPYC), summing to 56 min.", "VASP, BEEF-vdW single point with band energies (8 atoms, 384 k-points, bands at 108 k-points, spin-polarised): 7.4 min on 16 vCPUs (AMD EPYC).", "Together these used 26 vCPU-hours."]}}